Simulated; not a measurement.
{"formula": "ZnTa2O6", "space_group": "Imm2", "property": "electronic permittivity and Born charges", "method": {"name": "HSE06 perturbation theory, with the ions held, on the structure from r²SCAN", "program": "dft", "known_error": "In our tests of HSE06 on 19 crystals without moments, the electronic permittivity was typically 2% from the measured one, and at worst 35% too low."}, "notes": ["The indices and the reflectance, at normal incidence, hold well below the gap and above the vibrations, and the polarisability is by Clausius and Mossotti's relation. A single permittivity is a mean over directions, and the single index and the reflectance follow from the mean electronic permittivity. The principal indices are listed lowest first, and the birefringence is their spread.", "Tensors have x along a and y in the plane of a and b, and a Born tensor is that of the atom at its site's listed position, with a row for each direction of the field. An element's sites are numbered in the structure's order.", "The structure's stability wasn't tested in HSE06.", "The values leave out spin–orbit coupling.", "The remaining notes are on the crystal's structure and ground state.", "In a wide-gap oxide of Ti, V, Nb, Ta, Mo or W, the gap in r²SCAN is typically 0 to 15% below the measured edge of absorption, by our tests."], "structure": {"cell": {"a": 5.625, "b": 7.483, "c": 5.152}, "sites": [["Zn", "2a", 0, 0, 0], ["Ta", "4d", 0, 0.2562, 0.468], ["O", "2a", 0, 0, 0.6196], ["O", "2b", 0, 0.5, 0.352], ["O", "8e", 0.2277, 0.1842, 0.1815]], "relaxed_in": "r²SCAN", "starting_structure": "a calculated one from the Alexandria database"}, "values": {"electronic_permittivity": 4.68, "refractive_index": 2.16, "principal_refractive_indices": [2.089, 2.185, 2.214], "birefringence": 0.124, "reflectance_below_the_gap": 0.135, "electronic_polarisability_Å3_per_formula_unit": 14.3, "electronic_permittivity_tensor": [[4.9, 0, 0], [0, 4.77, 0], [0, 0, 4.37]], "born_charges_e": [{"site": "Zn", "mean": 2.36, "tensor": [[2.5, 0, 0], [0, 2.38, 0], [0, 0, 2.21]]}, {"site": "Ta", "mean": 7.57, "tensor": [[8.2, 0, 0], [0, 7.75, -0.97], [0, 1.01, 6.77]]}, {"site": "O1", "mean": -2.8, "tensor": [[-1.3, 0, 0], [0, -4.8, 0], [0, 0, -2.31]]}, {"site": "O2", "mean": -3.02, "tensor": [[-1.49, 0, 0], [0, -6.21, 0], [0, 0, -1.36]]}, {"site": "O3", "mean": -2.92, "tensor": [[-4.03, -0.29, 1.97], [-0.08, -1.72, -0.49], [1.86, -0.23, -3.02]]}]}, "ground_state": {"method": "r²SCAN", "program": "dft", "energy_above_hull_meV_per_atom": 47, "magnetic_order": "none"}, "notes_on_the_results": {"notes": ["The remaining notes are on the crystal's structure and ground state.", "The crystal lies 47 meV per atom above another structure of this formula, a measured one (COD 2002311) in space group Pbcn."]}, "run_times": {"this_property": ["HSE06 single point (9 atoms, 3×3×3 k-mesh): 11 s on 16 vCPUs (Intel Xeon).", "HSE06 DFPT permittivity and Born charges with their ground state (9 atoms, 3×3×3 k-mesh, further k-points of its own for the field's response): 68 s on 16 vCPUs (Intel Xeon).", "Together these used 21 vCPU-minutes."]}}